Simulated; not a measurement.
{"material": "amorphous Ga₂O₃", "defect": "interstitial Ti", "method": "These results are calculated by density functional theory, in the hybrid HSE06 unless a key names another functional. The film is modelled by 6 periodic cells, with no surface, which were chosen from 8 for a low energy and a wide gap. First the learned potential PET-MAD-S 1.6 quenched them from the melt at about 50 K/ps, with springs to keep hot anions from pairing. r²SCAN then aged each by keeping whichever of over 100 local disturbances lowered it, and r²SCAN+rVV10 relaxed it to zero stress. Plain r²SCAN then relaxed its atoms once more. Each site is a random hollow of a cell. The film only relaxes about the defect, and isn't melted or annealed with it, so an impurity that was there during growth may be bonded otherwise. The search can move the defect by a bond or more, and to another place at each charge. Our plane-wave PAW DFT code relaxed each charge at fixed volume and spin, first in r²SCAN (500 eV) from distorted starts and from the neighbouring charges' structures, and then in HSE06 (450 eV) from the best of those, at the k-point (¼, ¼, ¼), with Γ too for the band edges. Spin–orbit coupling and zero-point motion are left out. Charged cells have Kumagai and Oba's correction, and vertical levels that of Gake et al., both in our own code, with the film's dielectric constants from perturbation theory in r²SCAN, at Γ in one to three of its cells.", "known_error": "In our tests, mostly on vacancies, H and main-group guests in oxides and nitrides, a site's thermodynamic level in HSE06 moved by 0.05 eV in VASP at the same structures (root mean square), by 0.2 in a cell four times as large, and by 0.2 with 60% more starts, which moved a mean of six sites by 0.1. Most hardly moved, and a few by 1 eV or more. Those starts moved HSE06's vertical levels by 0.4 eV, and formation energies in both HSE06 and r²SCAN by 0.2, apart from two sites in Si₃N₄. Where we compared them, HSE06's gaps of such cells lay from about 1.5 eV under measured ones (SiO₂ and AlN) to about 1 over (Nb₂O₅), so whether a level near an edge is in a real film's gap isn't settled.", "check_against_measurements": "In HSE06, eleven vertical levels in amorphous oxides were 0.9 eV from measured absorption, photoemission and detrapping energies (root mean square), which misses our bar of 0.6, though an absorption also has the attraction that these leave out. The error in a change was 1.2 eV, against 2.1 for predicting none. HSE06's thermodynamic levels in two silicate glasses failed against redox potentials in melts: under 80% of pairs were in order, and changes were worse than predicting none. A melt compensates each charge and these cells don't, and the errors follow the defect's charge, by about 1 eV for each unit.", "warnings": [], "definitions": "A level is the Fermi level at which two relaxed charges are equal in energy, whatever barrier lies between them. A vertical level keeps the atoms of its first charge, and has no attraction between electron and hole. Each method's edges are its own highest filled and lowest empty levels of the same cell with nothing added. They can be tail states, and they and the film's own traps can lie on the miscoordinated atoms that a fast quench leaves. U is the level at which a charge gains an electron less that at which it loses one. It is given only at sites where every carrier is on or beside the defect, and the spin on the Ti changes in both steps with no bond between anions made or broken, so its mean needn't be the difference of the mean levels. A carrier counts as spread if under about half of it lies in a sphere of 15 atoms' volume. So small a cell can't hold a shallow, hydrogen-like state. A state with no unpaired electron is spin-restricted. Each method has its own state of each charge, which is the lowest that it found, except that one with a spread carrier has to be 0.7 eV lower to count, and one with a carrier trapped elsewhere 0.5 eV. Charges that weren't tried can be lower, as the film itself can trap further carriers. A bond is any contact within 0.45 Å of the covalent radii's sum that no third atom bridges at over 80°. Formation energies have the Fermi level at the method's own valence edge, and exchange atoms with ω-Ti. They leave out what the glass itself gained, where undoing the defect shows a gain. If the Ti held all the change, its formal valence would be the charge.", "charges_tried": ["+3", "+2", "+1", "0"], "charges_left_out_as_too_large_for_the_cell": ["+4"], "sites": 6, "levels": [{"charges": "+3/+2", "above_valence_edge_in_hse06_ev": {"mean": 3.46, "standard_deviation": 0.45, "sites": 5}, "below_conduction_edge_in_hse06_ev": {"mean": 0.26, "standard_deviation": 0.46, "sites": 5}, "above_valence_edge_by_site_in_hse06_ev": [null, 4.07, 3.58, 3.33, 2.83, 3.51], "above_valence_edge_where_all_carriers_are_on_or_beside_the_defect_in_hse06_ev": {"mean": 3.62, "standard_deviation": 0.32, "sites": 4}, "above_valence_edge_in_r2scan_ev": {"mean": 2.34, "standard_deviation": 0.6, "sites": 4}, "notes_on_hse06": ["At 1 of the 6 sites there is no value, as a carrier is spread over the cell at charge +2.", "At 1 of the 6 sites it lies above the conduction edge, so charge +2 is at best metastable.", "At 1 of the 6 sites a carrier lies mainly on the film's atoms beyond the defect's first neighbours at charge +2, in a trap that the film has anyway or that the defect made."]}, {"charges": "+2/+1", "above_valence_edge_in_hse06_ev": {"mean": 3.49, "standard_deviation": 0.21, "sites": 5}, "below_conduction_edge_in_hse06_ev": {"mean": 0.24, "standard_deviation": 0.19, "sites": 5}, "above_valence_edge_by_site_in_hse06_ev": [null, 3.2, 3.69, 3.33, 3.58, 3.65], "above_valence_edge_where_all_carriers_are_on_or_beside_the_defect_in_hse06_ev": {"mean": 3.47, "standard_deviation": 0.24, "sites": 4}, "above_valence_edge_in_r2scan_ev": {"mean": 2.72, "standard_deviation": 0.15, "sites": 4}, "notes_on_hse06": ["At 1 of the 6 sites there is no value, as a carrier is spread over the cell at charge +2.", "At 1 of the 6 sites a carrier lies mainly on the film's atoms beyond the defect's first neighbours at charge +2 and +1, in a trap that the film has anyway or that the defect made."]}, {"charges": "+1/0", "above_valence_edge_in_hse06_ev": {"mean": 4.07, "standard_deviation": 0.64, "sites": 3}, "below_conduction_edge_in_hse06_ev": {"mean": -0.35, "standard_deviation": 0.66, "sites": 3}, "above_valence_edge_by_site_in_hse06_ev": [null, 4.57, null, null, 3.35, 4.29], "above_valence_edge_where_all_carriers_are_on_or_beside_the_defect_in_hse06_ev": {"mean": 4.29, "sites": 1}, "above_valence_edge_in_r2scan_ev": {"mean": 2.26, "sites": 1}, "notes_on_hse06": ["At 3 of the 6 sites there is no value, as a carrier is spread over the cell at charge 0.", "At 2 of the 6 sites it lies above the conduction edge, so charge 0 is at best metastable.", "At 1 of the 6 sites a carrier lies mainly on the film's atoms beyond the defect's first neighbours at charge 0, in a trap that the film has anyway or that the defect made.", "At 1 of the 6 sites a carrier lies mainly on the film's atoms beyond the defect's first neighbours at charge +1 and 0, in a trap that the film has anyway or that the defect made."]}, {"charges": "+3/+1", "above_valence_edge_in_hse06_ev": {"mean": 3.43, "standard_deviation": 0.2, "sites": 6}, "below_conduction_edge_in_hse06_ev": {"mean": 0.31, "standard_deviation": 0.24, "sites": 6}, "above_valence_edge_by_site_in_hse06_ev": [3.23, 3.64, 3.63, 3.33, 3.2, 3.58], "above_valence_edge_where_all_carriers_are_on_or_beside_the_defect_in_hse06_ev": {"mean": 3.54, "standard_deviation": 0.15, "sites": 4}, "above_valence_edge_in_r2scan_ev": {"mean": 2.51, "standard_deviation": 0.22, "sites": 6}, "notes_on_hse06": ["At 2 of the 6 sites a carrier lies mainly on the film's atoms beyond the defect's first neighbours at charge +1, in a trap that the film has anyway or that the defect made."]}, {"charges": "+2/0", "above_valence_edge_in_hse06_ev": {"mean": 3.77, "standard_deviation": 0.27, "sites": 3}, "below_conduction_edge_in_hse06_ev": {"mean": -0.05, "standard_deviation": 0.29, "sites": 3}, "above_valence_edge_by_site_in_hse06_ev": [null, 3.89, null, null, 3.47, 3.97], "above_valence_edge_where_all_carriers_are_on_or_beside_the_defect_in_hse06_ev": {"mean": 3.97, "sites": 1}, "above_valence_edge_in_r2scan_ev": {"mean": 2.56, "sites": 1}, "notes_on_hse06": ["At 2 of the 6 sites it lies above the conduction edge, so charge 0 is at best metastable.", "At 2 of the 6 sites there is no value, as a carrier is spread over the cell at charge 0.", "At 1 of the 6 sites there is no value, as a carrier is spread over the cell at charge +2 and 0.", "At 1 of the 6 sites a carrier lies mainly on the film's atoms beyond the defect's first neighbours at charge 0, in a trap that the film has anyway or that the defect made.", "At 1 of the 6 sites a carrier lies mainly on the film's atoms beyond the defect's first neighbours at charge +2 and 0, in a trap that the film has anyway or that the defect made."]}], "vertical_levels": [{"from_charge": "+2", "to_charge": "+3", "above_valence_edge_in_hse06_ev": {"mean": 1.64, "standard_deviation": 0.73, "sites": 4}, "below_conduction_edge_in_hse06_ev": {"mean": 2.08, "standard_deviation": 0.71, "sites": 4}, "above_valence_edge_by_site_in_hse06_ev": [null, 0.95, 2.14, 1.08, null, 2.38], "notes_on_hse06": ["At 2 of the 6 sites there is no value, as a carrier lay away from the defect, the orbital nearest the gap wasn't the defect's, the changed state wasn't found on it, or a calculation failed. The mean leaves such sites out."]}, {"from_charge": "+1", "to_charge": "+2", "above_valence_edge_in_hse06_ev": {"mean": 2.18, "standard_deviation": 0.37, "sites": 4}, "below_conduction_edge_in_hse06_ev": {"mean": 1.54, "standard_deviation": 0.35, "sites": 4}, "above_valence_edge_by_site_in_hse06_ev": [null, 2.28, 2.42, 2.37, null, 1.63], "notes_on_hse06": ["At 2 of the 6 sites there is no value, as a carrier lay away from the defect, the orbital nearest the gap wasn't the defect's, the changed state wasn't found on it, or a calculation failed. The mean leaves such sites out."]}, {"from_charge": "0", "to_charge": "+1", "above_valence_edge_in_hse06_ev": {"mean": 3.39, "sites": 1}, "below_conduction_edge_in_hse06_ev": {"mean": 0.31, "sites": 1}, "above_valence_edge_by_site_in_hse06_ev": [null, null, null, null, null, 3.39], "notes_on_hse06": ["At 5 of the 6 sites there is no value, as a carrier lay away from the defect, the orbital nearest the gap wasn't the defect's, the changed state wasn't found on it, or a calculation failed. The mean leaves such sites out."]}], "u_by_charge_in_hse06_ev": {"+2": {"mean": -0.16, "standard_deviation": 0.48, "sites": 4}, "+1": {"mean": 0.64, "sites": 1}}, "states_in_hse06": [{"charge": "+3", "sites_by_where_its_carriers_lie": {"on or beside the defect": 6}, "sites_where_it_is_the_lowest_of_the_charges_tried_somewhere_in_the_gap": 6, "sites_by_unpaired_electrons": {"1": 6}, "sites_by_element_with_most_spin": {"Ti": 6}, "spin_on_the_added_Ti_where_the_state_has_unpaired_electrons": {"mean": 0.91, "standard_deviation": 0.01, "sites": 6}, "bonds_of_the_added_Ti": {"O": {"mean_number": 5.5, "mean_length_angstrom": 2.09}}, "formation_energy_in_r2scan_ev": {"mean": -8.31, "standard_deviation": 0.66, "sites": 6}}, {"charge": "+2", "sites_by_where_its_carriers_lie": {"on or beside the defect": 4, "some spread over the cell": 1, "some trapped elsewhere in the film": 1}, "sites_where_it_is_the_lowest_of_the_charges_tried_somewhere_in_the_gap": 3, "sites_by_unpaired_electrons": {"0": 3, "2": 2}, "sites_by_element_with_most_spin": {"Ti": 2}, "the_guests_spin_and_bonds_are_of": "the 4 of these sites with no carrier elsewhere", "spin_on_the_added_Ti_where_the_state_has_unpaired_electrons": {"mean": 1.67, "standard_deviation": 0.03, "sites": 2}, "bonds_of_the_added_Ti": {"O": {"mean_number": 5.5, "mean_length_angstrom": 2.13}, "Ga": {"mean_number": 0.5, "mean_length_angstrom": 2.66}}, "formation_energy_in_r2scan_ev": {"mean": -5.98, "standard_deviation": 0.4, "sites": 4}}, {"charge": "+1", "sites_by_where_its_carriers_lie": {"on or beside the defect": 4, "some trapped elsewhere in the film": 2}, "sites_where_it_is_the_lowest_of_the_charges_tried_somewhere_in_the_gap": 5, "sites_by_unpaired_electrons": {"1": 6}, "sites_by_element_with_most_spin": {"Ti": 6}, "the_guests_spin_and_bonds_are_of": "the 4 of these sites with no carrier elsewhere", "spin_on_the_added_Ti_where_the_state_has_unpaired_electrons": {"mean": 0.93, "standard_deviation": 0.02, "sites": 4}, "bonds_of_the_added_Ti": {"O": {"mean_number": 5.2, "mean_length_angstrom": 2.14}, "Ga": {"mean_number": 1.0, "mean_length_angstrom": 2.6}}, "formation_energy_in_r2scan_ev": {"mean": -3.29, "standard_deviation": 0.47, "sites": 6}}, {"charge": "0", "sites_by_where_its_carriers_lie": {"some spread over the cell": 3, "some trapped elsewhere in the film": 2, "on or beside the defect": 1}, "sites_where_it_is_the_lowest_of_the_charges_tried_somewhere_in_the_gap": 1, "sites_by_unpaired_electrons": {"0": 2, "2": 1}, "sites_by_element_with_most_spin": {"Ti": 1}, "the_guests_spin_and_bonds_are_of": "the 1 of these sites with no carrier elsewhere", "spin_on_the_added_Ti_where_the_state_has_unpaired_electrons": {"mean": 1.67, "sites": 1}, "bonds_of_the_added_Ti": {"O": {"mean_number": 5.0, "mean_length_angstrom": 2.24}, "Ga": {"mean_number": 1.0, "mean_length_angstrom": 2.56}}, "formation_energy_in_r2scan_ev": {"mean": -0.44, "sites": 1}}], "film": {"cells": 6, "atoms_in_a_cell": {"Ga": 42, "O": 63}, "atoms_of_all_its_cells_by_number_of_bonds_in_r2scan": {"Ga": {"4": 111, "5": 120, "6": 21}, "O": {"2": 10, "3": 322, "4": 46}}, "density_in_r2scan_rvv10_g_per_cm3": 5.35, "static_dielectric_constant_in_r2scan": 11.3, "electronic_dielectric_constant_in_r2scan": 3.55, "gap_in_hse06_ev": 3.75, "gap_in_r2scan_ev": 2.55, "cells_found_to_trap_one_hole_stably_with_nothing_added_in_hse06": "6 of 6", "level_of_that_hole_above_valence_edge_in_hse06_ev": {"mean": 0.84, "standard_deviation": 0.19, "sites": 6}, "cells_found_to_trap_one_electron_stably_with_nothing_added_in_hse06": "0 of 6"}, "run_times": ["a batch of r²SCAN relaxations in our DFT code, 153 runs (105 to 106 atoms): 14 to 1,132 s each on 16 vCPUs (AMD EPYC, Intel Xeon).", "a batch of r²SCAN single points in our DFT code, 6 runs (105 atoms): 9 to 13 s each on 16 vCPUs (AMD EPYC).", "a batch of HSE06 relaxations in our DFT code, 48 runs (105 to 106 atoms): 84 to 1,815 s each on 16 vCPUs (AMD EPYC).", "a batch of HSE06 single points in our DFT code, 10 runs (105 to 106 atoms): 29 to 791 s each on 16 vCPUs (AMD EPYC)."]}